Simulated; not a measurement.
{"formula": "YNb3Fe8", "space_group": "P3m1", "property": "plasma frequency and Fermi velocity", "method": {"name": "r²SCAN", "program": "The DFT code and BoltzTraP2 26.3.1", "known_error": "In our tests on 28 metals, its plasma frequencies missed the measured ones by 13% in the median and were mostly too high, most of all in the magnets Fe and FeSn, at 1.7 and 2.6 times the measured."}, "notes": ["BoltzTraP2 interpolated the bands from 348 irreducible k-points. The sums over the Fermi surface are at 300 K, without spin–orbit coupling. The plasma frequency is Drude's, unscreened. All electrons are taken to have one mean free path λ, which isn't calculated. Correlations that make electrons heavier are left out.", "These are the figures of the magnetic order that is given, and can change much with that order.", "The remaining notes are on the crystal's structure and ground state.", "r²SCAN puts the magnetic metals Cr, Fe and Co too low in energy beside many of their compounds, so one that has been made can seem unstable, most of all where that element is among its competing phases.", "A non-collinear magnetic order, of which none was calculated, may be lower.", "r²SCAN can give a metal moments that are too large, or that the real one lacks, and can choose the wrong order."], "structure": {"cell": {"a": 4.965, "c": 8.125}, "sites": [["Y", "1a", 0, 0, 0], ["Nb", "1a", 0, 0, 0.3895], ["Nb", "1b", "1/3", "2/3", 0.4935], ["Nb", "1b", "1/3", "2/3", 0.8638], ["Fe", "1c", "2/3", "1/3", 0.4359], ["Fe", "1c", "2/3", "1/3", 0.9364], ["Fe", "3d", 0.4988, 0.5012, 0.1924], ["Fe", "3d", 0.8342, 0.1658, 0.6811]], "relaxed_in": "r²SCAN", "starting_structure": "a calculated one from the Alexandria database"}, "values": {"plasma_frequency_eV": 2.51, "rms_fermi_velocity_1e5_m_per_s": 2.14, "resistivity_times_mean_free_path_1e-16_ohm_m2": 18.3, "lowest_plasma_frequency_eV": 2.36, "highest_plasma_frequency_eV": 2.58, "resistivity_times_mean_free_path_along_best_axis_1e-16_ohm_m2": 18.1, "resistivity_times_mean_free_path_along_worst_axis_1e-16_ohm_m2": 18.3, "spin_polarisation_of_current_percent": 5}, "ground_state": {"method": "r²SCAN", "program": "dft", "energy_above_hull_meV_per_atom": 49, "magnetic_order": "ferrimagnetic"}, "notes_on_the_results": {"notes": ["The plasma frequency is 2.58 eV in the ab plane and 2.36 along c, with a root mean square of 2.51.", "The resistivity times λ is 18.3 × 10⁻¹⁶ Ω m² in the ab plane and 18.1 along c, with a harmonic mean of 18.3.", "The mean plasma frequency is 1.82 eV for the majority spin and 1.73 eV for the minority spin, which add in squares. In these sums the two spins have 0.48 and 0.28 states per eV and atom, with root-mean-square velocities of 1.95 and 2.45 × 10⁵ m/s. With one relaxation time, the current's spin polarisation is 5%, in favour of the majority spin."]}, "run_times": {"this_property": ["r²SCAN single point with band energies, 5 runs (12 atoms, 600 k-points, spin-polarised): from 25 s (bands at 54 k-points) to 70 s (bands at 147 k-points) on 16 vCPUs, summing to 4.3 min.", "BoltzTraP2, band interpolation and Boltzmann transport, 3 runs (12 atoms): from 5 s (18 bands, 348 irreducible k-points) to 7 s (17 bands, 147 irreducible k-points) on 4 vCPUs (AMD EPYC), summing to 19 s.", "Together these used 70 vCPU-minutes."]}}